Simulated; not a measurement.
{"property": "migration barrier of a dopant or an impurity", "host": "SiC", "host_structure": "3C", "guest": "P", "defect": "interstitial P", "charge": 3, "unpaired_electrons": 0, "choice_of_charge": "A rough first look in r²SCAN tried the charges +3, +1, 0 and −1. This one was taken as the lowest of those over part of the gap. It needn't be the stable one at a given Fermi level.", "definition": "The highest point of the lowest path that was found on which the guest can travel without end in at least one direction, counted from the defect's lowest form (a form is a relaxed local minimum), at a fixed charge and spin. As for diffusion in equilibrium, the path needn't pass through that form, though a guest that starts there has to get out of it first. The guest may take a host atom's site while that atom stays beside it (within 3.3 Å for the lowest form, unless the path has a lower one, and about 4.7 Å on the way, or 0.3 Å more in the larger cell). It leaves out the energy to form the defect, and any trapping at others.", "method": "Plane-wave PAW DFT in our DFT code, on the host's r²SCAN lattice, with the supercell fixed and all atoms free. Forms were relaxed from many starts and joined by climbing-image elastic bands, in r²SCAN at 420 eV, in 128 sites with one mean-value k-point. The search then went on from its low forms and hops in 250 sites with one mean-value k-point. In all it took 111 relaxations and 93 bands in r²SCAN. r²SCAN's barrier is from single points on the deciding structures, at 520 eV with 2×2×2 k-points. HSE06's adds to each of those the change from r²SCAN to HSE06 in the 128-site cell, where both relaxed the forms and the bands. HSE06 had no search of its own. The barrier has no spin polarisation. Single points at 420 eV, with the searches' k-points, then tested the lowest form and the highest saddle against r²SCAN's triplet and, if that lay under 2.5 eV above, against a start with opposite spins. Warnings about magnetism can come from those. A charged cell has a uniform background, and no correction, which would nearly cancel in a barrier. There is no zero-point, thermal, spin–orbit or added dispersion term.", "known_errors": "Against measured barriers of interstitials, r²SCAN missed 13 in covalent semiconductors, mostly silicon, by 0.11 eV on average (at worst 0.75 too low); 5 of H, Li and He in TiO₂, SnO₂ and In₂O₃ by 0.42 eV on average (at worst 1.15 too low); and 10 loosely measured ones, most in nitrides, by 0.43 eV on average (at worst 1.15 too low). HSE06 did about as well. None was of a halogen or in HfO₂, ZrO₂ or Al₂O₃, and a measured barrier can include trapping or be along a harder direction. The search can miss a lower form or path. A second one, with other random starts and twice the effort, moved 3 of 97 barriers by over 0.1 eV. VASP, on the same structures, came within 0.02 eV of 18 r²SCAN barriers of closed-shell defects in hosts with a gap, on average, and 0.11 at worst.", "doubts": ["Some of these results are doubtful; see the notes after them."], "migration_barrier_eV": {"r2SCAN": 1.73, "HSE06": 1.83}, "r2SCAN_barrier_is_for_travel": "in all three dimensions", "directions": {"about": "These are r²SCAN's as relaxed, and those by extent count from form A. Directions and planes are in the conventional cell, and stand for their equivalents, which together may span more dimensions than one path does. All but the lowest had a lighter search, and so are upper bounds.", "r2SCAN_barriers_by_extent_of_travel_eV": {"in all three dimensions": 1.71}}, "path": {"about": "Structures and energies here are r²SCAN's as relaxed, before the final single points, and energies count from form A. A letter stands for all of a form's copies by symmetry, and a hop may be taken either way. Up to five of the lowest forms are listed, with those on the path. Other atoms than those named may lie well off their sites.", "forms": {"A": {"r2SCAN_energy_eV": 0.0, "is": "P 0.8 Å from a site of Si, with a displaced Si atom 2.6 Å from it. Nearest to the guest are 3 C at 1.78 to 1.89 Å."}, "B": {"r2SCAN_energy_eV": 0.96, "is": "P on a site of Si, with a displaced Si atom 2.5 Å from it. Nearest to the guest are 4 C at 1.76 to 1.96 Å."}, "C": {"r2SCAN_energy_eV": 1.1, "is": "P on a site of Si, with a displaced Si atom 2.4 Å from it. Nearest to the guest are 4 C at 1.76 to 1.89 Å."}, "D": {"r2SCAN_energy_eV": 1.19, "is": "P between the sites. Nearest to the guest are 3 C at 1.78 to 1.79 Å and 3 Si at 2.14 Å."}, "E": {"r2SCAN_energy_eV": 1.47, "is": "P between the sites. Nearest to the guest are 3 C at 1.73 to 1.92 Å and 1 Si at 2.14 Å."}}, "hops": [{"hop": 1, "between": ["A", "D"], "largest_moves": "Si by 2.0 Å and P by 1.2 Å", "r2SCAN_energies_along_it_eV": [0.0, 0.82, 1.5, 1.47, 1.71, 1.39, 1.13], "is_the_highest": true}, {"hop": 2, "between": ["A", "B"], "largest_moves": "P by 0.7 Å", "r2SCAN_energies_along_it_eV": [0.0, 0.2, 0.7, 0.96, 0.97]}], "a_sequence_of_hops_that_repeats": [1, 1, 2, 2], "at_the_highest_saddle": "Nearest to the guest are 2 C at 1.72 to 1.88 Å."}, "r2SCAN_as_relaxed_by_sites_in_the_supercell_eV": {"128": 1.85, "250": 1.71, "128, for the larger cell's form and saddle": 1.87}, "structures": {"about": "The cells are the host's r²SCAN ones. The atoms are those within 4.5 Å of the guest, in Å from it, as r²SCAN relaxed them. The saddle needn't lie beside the lowest form.", "space_group": "F-43m (216)", "conventional_cell_ang": [[4.356, 0.0, 0.0], [0.0, 4.356, 0.0], [0.0, 0.0, 4.356]], "supercell_ang": [[0.0, 10.891, 10.891], [10.891, 0.0, 10.891], [10.891, 10.891, 0.0]], "lowest_form": ["P 0.00 0.00 0.00", "C 0.58 -0.66 -1.55", "C 0.58 1.55 0.66", "C -1.67 -0.63 0.63", "Si 1.70 0.43 1.77", "Si 1.70 -1.77 -0.43", "Si -0.42 -1.75 1.75", "Si -2.52 0.51 -0.51", "C 2.78 -0.64 0.64", "C -1.80 1.65 -1.65", "C 0.58 -0.63 2.86", "C 0.58 -2.86 0.63", "Si 1.66 2.64 -0.47", "Si 1.66 0.47 -2.64", "Si -0.53 -1.72 -2.65", "Si -0.53 2.65 1.72", "Si -2.71 0.47 1.91", "Si -2.71 -1.91 -0.47", "C 2.74 1.54 -1.54", "C -1.59 -2.84 -1.56", "C -1.59 1.56 2.84", "Si -0.53 2.65 -2.65", "Si 3.85 0.45 -0.45", "Si -2.74 2.87 -0.52", "Si -2.74 0.52 -2.87", "Si -0.50 0.45 3.94", "Si -0.50 -3.94 -0.45", "C -3.71 1.51 0.58", "C -3.72 -0.57 -1.51", "C 0.55 1.55 -3.72", "C 0.55 3.72 -1.55", "C -1.61 -0.62 -3.75", "C -1.61 3.75 0.62", "C 2.76 -2.82 -1.55", "C 2.76 1.55 2.82", "C -1.59 -2.80 2.80"], "highest_saddle": ["P 0.00 0.00 0.00", "C 0.44 -0.15 -1.65", "C -1.81 0.05 0.51", "Si -1.21 1.76 -0.28", "Si 1.71 -1.27 -0.52", "Si -0.68 -1.18 1.83", "C 0.37 -2.21 0.55", "C 0.34 2.26 0.59", "Si 1.46 1.04 1.67", "C 2.61 -0.03 0.57", "C 0.37 -0.01 2.81", "Si -0.75 -1.15 -2.75", "Si -2.95 -1.11 -0.58", "C -1.82 -2.19 -1.61", "Si 1.48 1.10 -2.71", "Si -0.74 -3.31 -0.54", "C -1.96 2.33 -1.72", "Si -2.96 1.15 1.73", "Si 1.47 3.31 -0.55", "C 2.53 2.17 -1.59", "C 2.63 -2.27 -1.67", "Si 3.67 1.09 -0.52", "Si -0.77 3.36 1.75", "C -1.82 2.19 2.77", "C -1.84 -2.20 2.77", "Si 1.48 -3.30 1.70", "Si -0.73 1.09 3.88", "Si -2.96 1.09 -2.74", "C -1.82 0.01 -3.77", "Si 3.68 -1.11 1.69", "Si 1.48 -1.10 3.88", "C 2.53 2.16 2.73", "C -4.01 0.01 -1.62", "C 2.55 -2.18 2.76", "C 0.35 2.17 -3.76", "Si -0.73 3.33 -2.75", "C 0.37 -2.20 -3.80"]}, "notes_on_the_results": {"doubts": ["In r²SCAN a form with the displaced host atom further from the guest, or the host further rearranged, lies up to 0.5 eV below the lowest compact form. It isn't the zero here, so the barrier may be too low by that much, or the defect may break up before it travels."]}, "warnings_in_any_run_including_those_set_aside": {"cutoff_below_recommended": "The cutoff of 420 eV is below the recommended 500 eV.", "neb_end_point": "The last end point is at least 0.314 eV higher than another geometry on the same side of the energy maximum, so the barrier from this end point is underestimated.", "barrier_in_doubt": "The path is highest at an end point, so it has no barrier, to the accuracy of force_tolerance.", "lost_moment": "An atom or the cell lost its initial magnetic moment."}, "run_times": ["a first look at one charge, with several r²SCAN relaxations side by side, in our DFT code (129 atoms): 257 s on 16 vCPUs (AMD EPYC).", "a stretch of the search, which is many r²SCAN relaxations and elastic bands, in our DFT code, 3 runs (129 to 251 atoms): 2,784 to 6,659 s each on 16 vCPUs (AMD EPYC).", "r²SCAN single point, in our DFT code, 2 runs (129 atoms): 18 to 36 s each on 16 vCPUs (AMD EPYC).", "r²SCAN single point, at the higher cutoff and on the finer mesh, in our DFT code, 2 runs (251 atoms): 99 to 107 s each on 16 vCPUs (AMD EPYC).", "relaxations in r²SCAN and then in HSE06, in our DFT code (129 atoms): 79 s on 16 vCPUs (AMD EPYC).", "elastic bands in r²SCAN and then in HSE06, with their ends' relaxations, in our DFT code (129 atoms): 404 s on 16 vCPUs (AMD EPYC).", "HSE06 single point, in our DFT code (129 atoms): 54 s on 16 vCPUs (AMD EPYC).", "r²SCAN single points that test a closed shell against spin-polarised states, in our DFT code (251 atoms): 227 s on 16 vCPUs (AMD EPYC).", "r²SCAN and HSE06 single points that test a closed shell against spin-polarised states, in our DFT code, 2 runs (129 atoms): 333 to 344 s each on 16 vCPUs (AMD EPYC)."]}